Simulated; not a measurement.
{"formula": "CaNbN2", "space_group": "R-3m", "property": "optical response and colour of a metal", "method": {"name": "r²SCAN", "program": "dft", "known_error": "In our tests on 21 metals, its reflectance near 633 nm missed the measured one by 4 percentage points in the median, but by 19 to 28 in copper, TiN and AuAl₂, and in an earlier test by 38 in VN."}, "notes": ["The spectrum is that of independent particles, without local fields or spin–orbit coupling. The free electrons' damping isn't calculated, but taken as 0.1 eV. The transitions between bands are smeared by 0.1 eV, and their lifetimes, which would smooth peaks and dips, are left out.", "A reflectance is a flat surface's at normal incidence, and the colour is that of its mirror reflection in daylight. They and ε are means over polarisations. The film is free-standing and has that mean ε, and the sunlight is AM1.5G. The sphere is far smaller than the wavelength, and a value for a range is a mean over photon energy. The dip is the lowest clear local minimum from 390 to 750 nm, and its place is only rough.", "The lowest plasmon is taken as the first energy at which ε₁ rises through zero with an ε₂ under 2, or under 5 if that zero is sharp. The strongest peak of energy loss can lie far higher. Over 8 eV ε₁ often grazes zero, so the plasmon can be many eV wide, and another zero could have counted. Its energy hasn't been tested against measurement."], "structure": {"cell": {"a": 3.173, "c": 16.65}, "sites": [["Ca", "3a", 0, 0, 0], ["Nb", "3b", 0, 0, 0.5], ["N", "6c", 0, 0, 0.2382]], "relaxed_in": "r²SCAN", "starting_structure": "a calculated one, made by putting other elements into a structure from the Materials Project or the Crystallography Open Database and relaxing it with the learned potential PET-OMat"}, "values": {"unscreened_plasma_energy_of_free_electrons_eV": 4.93, "least_unscreened_plasma_energy_over_polarisations_eV": 3.65, "polarisation_of_plasmon_and_onset": "across c", "lowest_plasmon_eV": 13.91, "interband_onset_eV": 0.52, "reflectance_percent": {"450 nm": 35, "550 nm": 28, "633 nm": 20, "650 nm": 19}, "permittivity_at_633_nm": {"ε1": 5.1, "ε2": 2.6}, "dip_in_reflectance": {"wavelength_nm": 670, "reflectance_percent": 18}, "interband_ε2": {"0.5 eV": 0.52, "0.75 eV": 2.6, "1 eV": 2.5, "1.25 eV": 2.0, "1.5 eV": 1.8, "2 eV": 2.5, "3 eV": 7.2, "5 eV": 5.1}, "colour_CIELAB": {"L*": 60, "a*": -9, "b*": -9, "C*": 13}, "sunlight_absorbed_by_an_opaque_piece_percent": 56, "daylight_through_a_10_nm_film_percent": 58, "width_of_hyperbolic_range_eV": 0.23, "absorption_of_a_small_sphere_in_water_um2_per_um3": {"400 to 700 nm": 15, "700 to 1350 nm": 19}, "mean_interband_ε2_from_800_to_2500_nm": 2.1}, "ground_state": {"method": "r²SCAN", "program": "dft", "energy_above_hull_meV_per_atom": 19, "magnetic_order": "none"}, "notes_on_the_results": {"notes": ["The free electrons' plasma energy is 4.93 eV (5.5 across c and 3.6 along c). The plasmon is given for light polarised across c, where the crystal conducts best. That polarisation's ε₁ first rises through zero at 1.71 eV, but with an ε₂ of 3.2 that is too damped to count as a plasmon. With such a loss a zero counts only if its width is under a fifth of its energy, and this one's width is 0.44 eV. The lowest zero that is sharp, or has little loss, is the plasmon at 13.91 eV. By axis, the lowest plasmons are: none under 8 eV (a zero at 1.71 eV is too damped) across c and 1.21 eV along c.", "Up to 8 eV, the mean ε₂ of the transitions between bands has local peaks of 2.8 at 0.9 eV, 9.5 at 2.6 eV and 10 at 7.0 eV. For light polarised across c, the ε₂ of the transitions between bands first reaches 1 at 0.52 eV. A clear window, in which it stays under 1 just above the plasmon, is looked for only where the plasmon lies under 5 eV.", "At 633 nm, depending on the polarisation, it reflects 19% across c and 23% along c, a contrast of 3 points by the unrounded values.", "Between 0.5 and 5 eV, a small sphere of it in water absorbs with its most prominent peak at 1.52 eV, where its cross-section for each volume is 31 μm² per μm³ and ε is −3.1 + 3.5i for the polarisation that absorbs most. The sphere's plasmon needs ε₁ near −3.5 and a small ε₂.", "From 1.26 eV to 1.49 eV the crystal is hyperbolic: ε₁ is negative for one polarisation and positive for another, and in both larger in size than ε₂. The loss matters least at 1.30 eV, where ε is −8.1 + 4.2i across c and 1.4 + 0.68i along c. Its lower end is set by the positive ε₁, and just beyond it ε is 0.70 + 0.75i along c. Its upper end is set by the negative ε₁, and just beyond it ε is −3.5 + 3.5i across c."]}, "run_times": {"this_property": ["r²SCAN single point with independent-particle optics (4 atoms, 1,372 k-points, 44 bands, k·p interpolation between the k-points): 30 s on 4 vCPUs (AMD EPYC)."]}}